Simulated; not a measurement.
{"formula": "RuB", "space_group": "I4_1md", "property": "Mössbauer parameters", "of": {"nucleus": "99Ru"}, "method": {"name": "r²SCAN", "program": "dft", "known_error": "In our tests its isomer shifts missed 11 measured ones by 0.06 mm/s on average, of a range of 1.9."}, "notes": ["The parameters are for atoms at rest. Velocities are for the γ ray of 89.4 keV. The coupling is eQVzz, for the excited level's tabulated quadrupole moment Q of +231 mb (Stone, IAEA, INDC(NDS)-0833, 2021).", "The isomer shift is against Ru metal, from the density at the nucleus by a straight line that is fitted to the measured shifts of 11 sites. Four of those are complex ions, which we calculated in salts of our own choice. We haven't compared this nucleus's calculated couplings with measured ones.", "Where the asymmetry is near 1, the signs and Vzz's axis say little."], "structure": {"cell": {"a": 2.835, "c": 10.075}, "sites": [["Ru", "4a", 0, 0, 0], ["B", "4a", 0, 0, 0.418]], "relaxed_in": "r²SCAN", "starting_structure": "a calculated one from the Alexandria database"}, "values": {"sites": {"Ru": {"isomer_shift_mm_per_s": -0.21, "quadrupole_coupling_mm_per_s": -0.28, "Vzz_1e21_V_per_m2": -3.65, "asymmetry": 0.91, "Vzz_axis": "at right angles to c"}}}, "ground_state": {"method": "r²SCAN", "program": "dft", "energy_above_hull_meV_per_atom": 80, "magnetic_order": "none"}, "notes_on_the_results": {"notes": ["By Löwdin's projections, Ru's d orbitals hold 7.14 electrons, and dxy + dx²−y² − (dxz + dyz)/2 − dz² is −0.09, with z along the axis of Vzz. These counts move charge from anions to cations, so they compare only between sites with like neighbours, and to about 0.03 electron. A positive imbalance makes Vzz more positive, but uneven p orbitals, which aren't counted, often outweigh it.", "The remaining notes are on the crystal's structure and ground state.", "The crystal lies 80 meV per atom above another structure of this formula, one built by analogy with a form of OsB, in space group P-6m2."]}, "run_times": {"this_property": ["r²SCAN single point with electric field gradients (4 atoms, 25,600 k-points): 14 s on 16 vCPUs (AMD EPYC).", "r²SCAN single point with electric field gradients (4 atoms, 9,600 k-points): 23 s on 4 vCPUs (AMD EPYC).", "r²SCAN single point (4 atoms, 6,561 k-points): 23 s on 4 vCPUs (AMD EPYC).", "Together these used 6.8 vCPU-minutes."]}}